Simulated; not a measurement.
{"formula": "Cs3Er2I9", "space_group": "P6_3/mmc", "property": "phonon spectrum", "method": {"name": "harmonic phonons by finite displacements in r²SCAN+rVV10", "program": "Our DFT code for the forces and phonopy 4.13 for the interpolation, with our own scripts for the force constants and sums", "known_error": "In our tests of r²SCAN on insulators without moments, the highest optical frequency at Γ, without any longitudinal shift, was typically 1.3% from the measured one (91 crystals) and the entropy at 298 K 1.2% (62), with nine in ten within about 6 and 4%, but one soft polar mode was 30% too low."}, "notes": ["The force constants are from frozen waves at 4 distinct wavevectors, on a superlattice that is at least 16 Å across.", "The LO–TO splitting is from Born charges and ε∞ found by perturbation theory in our DFT code with r²SCAN.", "The optical frequencies at Γ are without the shift of the longitudinal modes.", "The sums over the modes are given whether or not the crystal survives to each temperature, and leave out anharmonicity and thermal expansion.", "The sums also lack the part of the 4f electrons that are held in the core.", "An instability between the calculated wavevectors could be missed, as could a weak one to a uniform strain.", "The Debye temperature is that of a Debye spectrum with the same mean frequency, and can lie far from the usual one, which rests on the sound waves.", "The dispersion's lines are in the reciprocal axes of the conventional cell, and run from Γ up to the wave that doubles the primitive cell. A point with * is interpolated, which is least sure for the lowest branches, and can make a real mode imaginary. At ζ = 0 the longitudinal modes have their shift for that direction.", "Our tests of these vibrations against measurement had no crystal with a partly filled 4f shell in the core.", "The values leave out spin–orbit coupling.", "The remaining notes are on the crystal's structure and ground state.", "Er is calculated as trivalent, with its 4f electrons held in the core, so their moment and levels are left out. Its PAW file is pslibrary's, regenerated with an added f projector that was set by agreement with VASP.", "The gap in r²SCAN+rVV10 is usually too narrow, but the 4f levels that are left out, above all Pr's and Tb's, can really lie inside a wide gap, and make the real one narrower still.", "With spin–orbit coupling a gap in r²SCAN+rVV10 is usually too narrow, so it needn't be nearer the real one than the gap without.", "The ground state's values with spin–orbit coupling are our DFT code's without it, plus the changes that VASP finds in r²SCAN, since our DFT code can't add it with our PAW files that hold 4f electrons in the core."], "caution": "Some of these results are doubtful; see the notes after them.", "values": {"has_imaginary_modes": null, "highest_frequency_cm-1": 170, "optical_frequencies_at_gamma_cm-1": [7, 10, 10, 12, 12, 15, 15, 21, 22, 27, 27, 27, 30, 30, 32, 32, 33, 33, 34, 34, 35, 36, 36, 36, 37, 39, 39, 40, 40, 40, 41, 41, 41, 41, 42, 47, 47, 49, 49, 58, 59, 59, 60, 62, 62, 63, 63, 63, 63, 68, 69, 69, 70, 70, 72, 81, 81, 83, 83, 83, 83, 97, 97, 98, 98, 107, 115, 122, 123, 146, 146, 149, 149, 149, 152, 152, 156, 156, 162, 165, 167], "highest_longitudinal_frequency_at_gamma_cm-1": 168, "frequencies_at_zone_boundary_cm-1": {"A": [5, 5, 5, 5, 13, 13, 15, 15, 15, 15, 17, 17, 28, 28, 28, 28, 29, 29, 33, 33, 34, 34, 34, 34, 37, 37, 38, 38, 38, 38, 41, 41, 41, 41, 41, 41, 45, 45, 48, 48, 48, 48, 58, 58, 60, 60, 60, 60, 63, 63, 63, 63, 69, 69, 69, 69, 72, 72, 81, 81, 83, 83, 83, 83, 98, 98, 98, 98, 114, 114, 122, 122, 147, 147, 147, 147, 154, 154, 154, 154, 162, 162, 166, 166], "M": [13, 14, 17, 22, 22, 23, 25, 28, 29, 30, 30, 31, 31, 31, 33, 33, 35, 35, 37, 37, 37, 38, 38, 38, 40, 40, 40, 40, 41, 42, 42, 43, 43, 46, 46, 46, 49, 49, 49, 52, 52, 52, 53, 53, 54, 55, 55, 56, 58, 60, 60, 62, 65, 66, 67, 68, 69, 71, 75, 75, 83, 83, 85, 85, 97, 98, 106, 106, 107, 107, 117, 117, 143, 145, 147, 149, 151, 152, 156, 156, 157, 160, 161, 170], "L": [15, 15, 17, 17, 23, 23, 26, 26, 29, 29, 31, 31, 33, 33, 34, 34, 34, 34, 36, 36, 36, 36, 37, 37, 39, 39, 39, 39, 41, 41, 45, 45, 45, 45, 46, 46, 48, 48, 50, 50, 52, 52, 53, 53, 55, 55, 56, 56, 60, 60, 60, 60, 66, 66, 67, 67, 70, 70, 75, 75, 83, 83, 85, 85, 97, 97, 106, 106, 107, 107, 117, 117, 145, 145, 147, 147, 154, 154, 154, 154, 157, 157, 167, 167]}, "dispersion_cm-1": {"(ζ, 0, 0)": {"ζ = 0": [0, 0, 0, 7, 10, 10, 12, 12, 15, 15, 21, 22, 27, 27, 27, 30, 30, 32, 32, 33, 33, 34, 34, 35, 36, 36, 36, 37, 39, 40, 40, 40, 41, 41, 41, 41, 42, 47, 47, 48, 49, 49, 58, 59, 60, 60, 62, 62, 63, 63, 63, 63, 68, 69, 69, 70, 72, 73, 81, 81, 83, 83, 83, 83, 97, 97, 98, 100, 107, 115, 122, 123, 146, 146, 149, 149, 149, 152, 152, 156, 163, 165, 167, 168], "ζ = 1/4*": [8, 12, 13, 17, 20, 22, 22, 23, 24, 25, 26, 28, 29, 30, 31, 32, 32, 33, 33, 34, 35, 35, 35, 35, 37, 37, 38, 39, 39, 40, 40, 41, 41, 42, 43, 45, 46, 46, 46, 48, 51, 52, 55, 57, 57, 59, 60, 61, 61, 61, 63, 63, 66, 67, 69, 70, 70, 72, 77, 78, 83, 83, 84, 84, 97, 98, 102, 103, 106, 111, 120, 121, 145, 145, 148, 149, 150, 152, 156, 157, 160, 161, 162, 169], "ζ = 1/2": [13, 14, 17, 22, 22, 23, 25, 28, 29, 30, 30, 31, 31, 31, 33, 33, 35, 35, 37, 37, 37, 38, 38, 38, 40, 40, 40, 40, 41, 42, 42, 43, 43, 46, 46, 46, 49, 49, 49, 52, 52, 52, 53, 53, 54, 55, 55, 56, 58, 60, 60, 62, 65, 66, 67, 68, 69, 71, 75, 75, 83, 83, 85, 85, 97, 98, 106, 106, 107, 107, 117, 117, 143, 145, 147, 149, 151, 152, 156, 156, 157, 160, 161, 170]}, "(ζ, ζ, 0)": {"ζ = 0": [0, 0, 0, 7, 10, 10, 12, 12, 15, 15, 21, 22, 27, 27, 27, 30, 30, 32, 32, 33, 33, 34, 34, 35, 36, 36, 36, 37, 39, 40, 40, 40, 41, 41, 41, 41, 42, 47, 47, 48, 49, 49, 58, 59, 60, 60, 62, 62, 63, 63, 63, 63, 68, 69, 69, 70, 72, 73, 81, 81, 83, 83, 83, 83, 97, 97, 98, 100, 107, 115, 122, 123, 146, 146, 149, 149, 149, 152, 152, 156, 163, 165, 167, 168], "ζ = 1/3*": [18, 18, 24, 26, 26, 27, 28, 30, 30, 30, 32, 32, 33, 33, 34, 34, 35, 35, 35, 36, 36, 37, 39, 39, 39, 39, 40, 40, 41, 41, 41, 43, 43, 43, 44, 44, 48, 50, 50, 50, 50, 52, 52, 55, 56, 57, 57, 58, 58, 61, 61, 61, 64, 64, 67, 67, 68, 71, 74, 74, 83, 84, 85, 85, 98, 99, 106, 106, 107, 107, 116, 116, 144, 144, 149, 149, 151, 156, 156, 158, 158, 158, 159, 167], "ζ = 1/2": [13, 14, 17, 22, 22, 23, 25, 28, 29, 30, 30, 31, 31, 31, 33, 33, 35, 35, 37, 37, 37, 38, 38, 38, 40, 40, 40, 40, 41, 42, 42, 43, 43, 46, 46, 46, 49, 49, 49, 52, 52, 52, 53, 53, 54, 55, 55, 56, 58, 60, 60, 62, 65, 66, 67, 68, 69, 71, 75, 75, 83, 83, 85, 85, 97, 98, 106, 106, 107, 107, 117, 117, 143, 145, 147, 149, 151, 152, 156, 156, 157, 160, 161, 170]}, "(0, 0, ζ)": {"ζ = 0": [0, 0, 0, 7, 10, 10, 12, 12, 15, 15, 21, 22, 27, 27, 27, 30, 30, 32, 33, 33, 33, 34, 34, 35, 36, 36, 36, 37, 39, 39, 40, 40, 41, 41, 41, 41, 42, 47, 47, 47, 49, 49, 58, 59, 59, 60, 62, 62, 63, 63, 63, 63, 69, 69, 70, 70, 72, 72, 81, 81, 83, 83, 83, 83, 97, 97, 98, 98, 114, 115, 122, 123, 146, 146, 149, 149, 152, 152, 156, 156, 161, 163, 165, 167], "ζ = 1/4*": [1, 1, 8, 8, 9, 9, 13, 13, 15, 15, 17, 24, 26, 27, 27, 29, 29, 31, 33, 34, 34, 34, 34, 34, 37, 37, 37, 37, 39, 39, 40, 41, 41, 41, 41, 42, 42, 47, 48, 48, 49, 49, 58, 59, 60, 60, 61, 61, 63, 63, 63, 63, 69, 69, 70, 70, 72, 72, 81, 81, 83, 83, 83, 83, 97, 97, 98, 98, 114, 115, 122, 123, 146, 146, 148, 148, 153, 153, 156, 156, 161, 162, 166, 166], "ζ = 1/2": [5, 5, 5, 5, 13, 13, 15, 15, 15, 15, 17, 17, 28, 28, 28, 28, 29, 29, 33, 33, 34, 34, 34, 34, 37, 37, 38, 38, 38, 38, 41, 41, 41, 41, 41, 41, 45, 45, 48, 48, 48, 48, 58, 58, 60, 60, 60, 60, 63, 63, 63, 63, 69, 69, 69, 69, 72, 72, 81, 81, 83, 83, 83, 83, 98, 98, 98, 98, 114, 114, 122, 122, 147, 147, 147, 147, 154, 154, 154, 154, 162, 162, 166, 166]}}, "density_of_states": {"bin_width_cm-1": 10, "percent_of_modes": [0, 5, 9, 20, 13, 10, 10, 4, 5, 3, 4, 2, 1, 0, 5, 6, 3]}, "mean_frequency_cm-1": 67, "mean_frequency_by_element_cm-1": {"Cs": 37, "Er": 101, "I": 70}, "debye_temperature_of_the_mean_frequency_K": 129, "widest_gap_cm-1": 20, "branch_groups": [{"branches": 64, "range_cm-1": [0, 85], "kinetic_energy_percent": {"I": 63, "Cs": 28}}, {"branches": 8, "range_cm-1": [97, 123], "kinetic_energy_percent": {"I": 88, "Er": 12}}, {"branches": 12, "range_cm-1": [143, 170], "kinetic_energy_percent": {"I": 55, "Er": 45}}], "zero_point_energy_meV_per_atom": 12.5, "vibrational_free_energy_meV_per_atom": {"50 K": 9, "100 K": -5, "200 K": -47, "298 K": -101, "600 K": -313, "1000 K": -655}, "vibrational_entropy_J_per_K_mol_atoms": {"50 K": 17.6, "100 K": 32.0, "200 K": 48.3, "298 K": 58.1, "600 K": 75.4, "1000 K": 88.1}, "isochoric_heat_capacity_J_per_K_mol_atoms": {"50 K": 18.2, "100 K": 22.6, "200 K": 24.3, "298 K": 24.6, "600 K": 24.9, "1000 K": 24.9}, "isochoric_specific_heat_at_298_K_J_per_g_K": 0.184, "mean_on_site_force_constant_N_per_m": {"Cs": 11, "Er": 128, "I": 49}, "rms_displacement_along_one_axis_at_298_K_Å": null, "rms_displacement_along_one_axis_at_0_K_Å": null, "rms_displacement_by_axis_at_298_K_Å": null}, "structure": {"cell": {"a": 8.324, "c": 20.943}, "sites": [["Cs", "2b", 0, 0, 0.25], ["Cs", "4f", "1/3", "2/3", 0.0716], ["Er", "4f", "1/3", "2/3", 0.6553], ["I", "6h", 0.5015, 0.003, 0.25], ["I", "12k", 0.1623, 0.3246, 0.5837]], "relaxed_in": "r²SCAN+rVV10", "starting_structure": "a measured one from the Crystallography Open Database"}, "ground_state": {"method": "r²SCAN+rVV10", "program": "our DFT code", "energy_above_hull_meV_per_atom": 0, "magnetic_order_without_4f_moments": "none"}, "notes_on_the_results": {"notes": ["The mode of 5 cm⁻¹ at A is within the calculation's noise of zero, and so might be imaginary.", "The zone's boundary is listed only where a wave doubles the cell. The softest mode there has 65% of its kinetic energy on I, 21% on Cs and 14% on Er, and moves the atoms mostly perpendicular to c.", "A mode at Γ or on the zone's boundary is too soft, beside the calculation's noise, to be sure of its frequency or that it's real, so the displacements are unsettled and may be far off, and the sums at 50 to 200 K are less sure than the rest.", "The remaining notes are on the crystal's structure and ground state.", "The ground state's band edges weren't searched for again with spin–orbit coupling, so its gap with that may be too wide."]}, "run_times": {"this_property": ["Our DFT code, r²SCAN+rVV10 single point, 45 runs: from 28 s (28 atoms, 24 k-points) to 2.4 min (56 atoms, 12 k-points) on 16 vCPUs (AMD EPYC), summing to 74 min.", "Our DFT code, r²SCAN DFPT permittivity and Born charges with their ground state (28 atoms, 18 k-points, 32-point k-mesh for the field's response in a reduced basis): 11 min on 16 vCPUs (AMD EPYC).", "phonopy, phonon spectrum and thermal properties from given force constants (28 atoms): 5 s on 4 vCPUs (AMD EPYC).", "phonopy, phonon density of states from given force constants (28 atoms): 3 s on 4 vCPUs (AMD EPYC).", "phonopy, phonon dispersion from given force constants (28 atoms): 2 s on 4 vCPUs (AMD EPYC).", "Together these used 23 vCPU-hours."]}}